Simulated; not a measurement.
{"formula": "B4C", "space_group": "Cm", "property": "the formation energy and the cohesive energy", "method": {"name": "the RPA on formation and cohesion, starting from the crystal as relaxed in r²SCAN", "program": "VASP 6.6.1", "as_run": ["VASP calculated the energy by the RPA, with exact exchange, on r²SCAN's orbitals, for the structure that r²SCAN relaxed, and moved no atom."], "by_quantity": ["formation energy, cohesive energy: RPA"], "in_general": "Exact exchange plus correlation in the random-phase approximation (RPA), on r²SCAN's orbitals, for the relaxed crystal, its elements and most free atoms, without vibrations. It takes metals and magnets. In our tests it missed 41 measured formation enthalpies by 0.05 eV per atom on average, and r²SCAN by 0.07. Twelve light insulators' cohesive energies were 0.1 to 0.4 eV per atom below the measurements in Goldzak et al. (2022). VASP gives the exchange and correlation energies. In a second check, our DFT code repeats them for the crystal and most elements, but no free atom. Our own scripts combine and extrapolate runs with several cutoffs, k-meshes, boxes and frozen cores.", "caveats": ["The error is judged from the changes with the k-mesh and from tests against a second program. The cohesive energy's error also has an allowance for the free atoms, which is largest, and partly a guess, for an open d shell. Both errors leave out the RPA's own error.", "The RPA's orbitals, r²SCAN's and not PBEsol's, were chosen here partly because they matched measured energies and volumes slightly better, in tests that may have included this crystal.", "Real boron carbide has mostly B₁₁C icosahedra and C–B–C chains, and is rhombohedral because the C takes different places in different icosahedra. In this ordered monoclinic model it always takes the same."]}, "notes": ["VASP calculated the energy by the RPA, with exact exchange, on r²SCAN's orbitals, for the structure that r²SCAN relaxed, and moved no atom.", "The error is judged from the changes with the k-mesh and from tests against a second program. The cohesive energy's error also has an allowance for the free atoms, which is largest, and partly a guess, for an open d shell. Both errors leave out the RPA's own error. Between two forms of one formula the elements cancel, which usually leaves an error of 0.01 to 0.025 eV per atom. The calculations went as far as 27 k-points for B₄C."], "structure": {"cell": {"a": 8.753, "b": 5.594, "c": 5.045, "beta": 118.8}, "sites": [["B", "2a", 0, 0, 0], ["B", "2a", 0.1852, 0, 0.6568], ["B", "2a", 0.3834, 0, 0.6312], ["B", "2a", 0.6939, 0, 0.8083], ["B", "4b", 0.0249, 0.1625, 0.324], ["B", "4b", 0.1327, 0.2568, 0.1185], ["B", "4b", 0.2509, 0.2543, 0.5141], ["B", "4b", 0.3566, 0.161, 0.304], ["C", "2a", 0.1965, 0, 0.9944], ["C", "2a", 0.5729, 0, 0.9232], ["C", "2a", 0.8177, 0, 0.701]], "relaxed_in": "r²SCAN", "starting_structure": "a calculated one from the Materials Project"}, "values": {"formation_energy_by_the_RPA_in_eV_per_atom": -0.14, "cohesive_energy_by_the_RPA_in_eV_per_atom": 6.04}, "notes_on_the_results": {"notes": ["Formation energy by the RPA: −0.14 ± 0.03 eV per atom, from α-rhombohedral B (space group R-3m) and graphite (space group P6_3/mmc), whose energies were found beforehand. Solid B and C are as r²SCAN+rVV10 relaxed them.", "r²SCAN itself gives a formation energy of −0.127 eV per atom.", "Cohesive energy by the RPA: 6.04 ± 0.05 eV per atom, from free atoms, without zero-point motion. For comparison, it gives 5.59 for α-rhombohedral B and 7.10 for graphite, in eV per atom.", "r²SCAN itself gives a cohesive energy of 6.60 eV per atom. On the same structure as the RPA, exact exchange alone gives 4.7 eV per atom."], "on_the_method": {"uncertainty_of_the_calculation": {"formation energy": "0.03 eV per atom", "cohesive energy": "0.05 eV per atom"}}}, "run_times": {"this_calculation": ["Choice of k-meshes: 2 s on 4 vCPUs (AMD EPYC).", "VASP, r²SCAN ground state, 4 runs (15 atoms): from 15 s (2×2×2 k-mesh) to 37 s (6×6×6 k-mesh) on 16 vCPUs, summing to 88 s.", "VASP, RPA@r²SCAN total energy with its ground state (15 atoms, 4 k-points, 540 eV cutoff, all bands, 360 eV response cutoff): 9.8 min on 16 vCPUs (AMD EPYC).", "VASP, RPA@r²SCAN total energy at reduced cutoffs with its ground state, 2 runs (15 atoms, 400 eV cutoff, bands to 220 eV, 150 eV response cutoff): 53 s (4 k-points) and 55 s (2×2×2 k-mesh) on 16 vCPUs (AMD EPYC).", "VASP, RPA@r²SCAN total energy at reduced cutoffs with its ground state (15 atoms, 3×3×3 k-mesh, 400 eV cutoff, bands to 220 eV, 150 eV response cutoff): 2.3 min on 32 vCPUs (AMD EPYC).", "Together these used 4.7 vCPU-hours."]}}